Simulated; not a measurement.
{"formula": "Ba4Pd", "space_group": "I4/mmm", "property": "relaxed structure and formation energy", "method": {"name": "r²SCAN+rVV10", "program": "dft", "known_error": "On layered crystals in our tests, it missed measured formation enthalpies by 0.08 eV per atom and volumes by 1.9% on average. Its competing phases and elements may have used any of our builds. Put on one zero, their energies agreed within 0.13 meV per atom in nine of ten, but about one magnetic run in fifty ended in another state."}, "notes": ["A learned potential took the relaxation's first steps, and DFT finished it. No distortion of lower symmetry was looked for, except any that an order of spins or orbitals brings, so the crystal may be unstable against one.", "The hull is built from a list of measured and predicted phases of these elements, in the same method. Most of those were relaxed by a learned potential and then loosely by DFT, which in a few left the potential's cell as it was.", "In our tests the cohesive energies of 22 transition metals missed by 0.4 eV per atom on average, and a compound carries its elements' errors in proportion.", "The states at the Fermi level are averaged over about 0.1 eV.", "A label such as Ba1 counts that element's sites, in the structure's order."], "caution": "Some of these results are doubtful; see the notes after them.", "values": {"formation_energy_eV_per_atom": -0.253, "energy_above_hull_meV_per_atom": 8, "cohesive_energy_eV_per_atom": 2.92, "band_gap_eV": 0.0, "states_at_fermi_level_per_eV_per_atom": 0.62, "unenhanced_sommerfeld_coefficient_mJ_per_K2_per_mol_of_atoms": 1.46, "density_g_per_cm3": 4.1, "volume_Å3_per_atom": 53.11, "magnetic_order": "none", "dimensions_of_bonding": 2, "is_polar": false, "nearest_neighbours_Å": {"Ba–Pd": 3.11}, "neighbours": {"Ba1": "2 Pd at 3.19 Å (180° apart)", "Ba2": "1 Pd at 3.11 Å", "Pd": "6 Ba (2 at 3.11 and 4 at 3.19 Å) [octahedron]"}, "lowest_mixture_of_other_formulas": [{"formula": "Ba10Pd3", "space_group": "C2", "share_of_atoms": 0.867, "formation_energy_eV_per_atom": -0.3, "structure_is_from": "our own calculations"}, {"formula": "Ba", "share_of_atoms": 0.133}], "energy_above_that_mixture_meV_per_atom": 7}, "structure": {"cell": {"a": 6.372, "c": 13.081}, "sites": [["Ba", "4c", 0, 0.5, 0], ["Ba", "4e", 0, 0, 0.2375], ["Pd", "2a", 0, 0, 0]], "relaxed_in": "r²SCAN+rVV10", "before_relaxation": {"source": "a calculated one from the Open Quantum Materials Database", "space_group": "I4/mmm", "cell": {"a": 6.424, "c": 12.859}, "sites": [["Ba", "4c", 0, 0.5, 0], ["Ba", "4e", 0, 0, 0.2446], ["Pd", "2a", 0, 0, 0]]}}, "notes_on_the_results": {"notes": ["The strongest bonds, judged by their lengths, form layers, and the shortest contact between those is Ba–Ba at 4.52 Å.", "The formation energy is relative to bcc Ba and fcc Pd (ferromagnetic in r²SCAN+rVV10, unlike the real metal; the moments lower that metal by about 10 meV per Pd atom).", "The crystal lies 8 meV per atom above another structure of this formula, one built by analogy with a form of PdCl₄, in space group C2/c. That structure has a formation energy of −0.261 eV per atom and 53.1 Å³ per atom, and is listed with 10 atoms in its primitive cell. On its own mesh of k-points, that structure's gap is zero in r²SCAN+rVV10.", "No moments survive from a start with parallel spins. The first, coarse run had moments, which died in the relaxation.", "The Ba–Ba contact of 4.52 Å isn't counted as a bond, but is at most 5% longer than the bonds in Ba metal, so the crystal's bonding may well be three-dimensional after all."]}, "run_times": {"relaxation_and_ground_state": ["The learned potential PET-MAD, first guess at the structure, which DFT may not use (5 atoms): 13 s on 4 vCPUs (AMD EPYC).", "r²SCAN+rVV10 single point, 3 runs (5 atoms): from 7 s (147 k-points, light settings) to 18 s (147 k-points, spin-polarised, light settings) on 4 vCPUs (AMD EPYC), summing to 43 s.", "r²SCAN+rVV10 relaxation, 2 runs (5 atoms): 8 s (147 k-points, spin-polarised, 6 steps) and 10 s (392 k-points, 4 steps) on 16 vCPUs (AMD EPYC).", "r²SCAN+rVV10 single point with band energies (5 atoms, 200 k-points, bands at 99 k-points): 8 s on 16 vCPUs (AMD EPYC).", "Together these used 11 vCPU-minutes."]}}